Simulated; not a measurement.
{"step": "C–H → bare C + H on a nearby anion, in a cell of charge +1", "site": "a dangling bond on C, backed by three Si", "place": "0.8 Å into the 4H-SiC from interface 2, the C face, (000-1), of 4H-SiC under SiO₂", "stack": "SiO₂ on the polar faces of 4H-SiC", "series": ["H that leaves one passivated site, to end on a nearby anion (at H187, a dangling bond on C, backed by three Si) in a stack of SiO₂ on the polar faces of 4H-SiC, by the charge", "the step X–H → bare X + H on a nearby anion, in a cell of charge +1 (X is the site's own atom), at the dangling bonds in a stack of SiO₂ on the polar faces of 4H-SiC"], "model": "The clean cell has 282 atoms and is 11.1 × 11.1 Å in the plane. It repeats 15 Å of 4H-SiC and 11 Å of amorphous SiO₂, with no vacuum. In the plane the 4H-SiC has r²SCAN's lattice constant (a = 3.078 Å). The film is one small, fully bonded network of about 2.2 g/cm³, which stands in for the glass. Interface 1 has 11 Si–O bonds to the film, with one C adatom on three Si. Interface 2 has eight C–Si and three C–O bonds to the film. The cell is one of 48 networks that were annealed by switching bonds under a model of springs, with eight H atoms on chosen sorts of site. The learned potential PET-MAD relaxed the lowest, and r²SCAN chose among eight for a low energy, a clean gap, a small field in the channel and a usual density. The cell was aged until 47 anneals and pushes with PET-MAD proposed nothing that r²SCAN put 0.01 eV lower. r²SCAN then relaxed its atoms and its period. A real interface has many local structures, and this is only one.", "method": "Plane-wave PAW DFT in our DFT code, with waves that fade out about a cutoff of 510 eV and end at 561, the one k-point (¼, ¼, ¼) and 0.01 eV of Gaussian smearing. A model of springs sketched routes for this step, with its possible partners and the sides from which they meet. A learned potential followed those, and proposed 4 routes. The meta-GGA r²SCAN took a single point at each one's top, and relaxed the ends of the lowest 3, with all atoms free in a fixed lattice. It ran a climbing-image nudged elastic band of five inner images on 1 of them. The screened hybrid HSE06 then relaxed that route's ends and band again. The values in the double range-separated hybrid HISS are single points on HSE06's structures. A charge's periodic images are removed by this study's own solution of Komsa and Pasquarello's model for layered dielectrics. A band edge is the bulk's in the same functional, lined up by the potential in its layer. Every functional's start, top and end were solved with a search for lower electronic states. This is one step at one site of one model, and another mechanism can be lower. The energies have no vibrations, tunnelling or temperature.", "known_errors": "Against 10 measured activation energies of H₂'s reaction with dangling bonds and of the H's loss, with zero-point terms, HSE06 was 0.35 eV off on average (16% of their size). That missed our marks, but beat predicting no change between like cases. The others' mean misses were: HISS 0.36 eV (17%), r²SCAN 0.39 eV (18%). At the Si and Ge of a channel, its barriers counted from H₂ in the gas were on average 0.33 eV too low (21%), and its energies to free an H atom 0.48 eV too high (18%). Some of the measured barriers count from H₂ dissolved in the oxide, which could move that first error by 0.1 eV (6%) either way. Those are all in Si, SiGe, SiC or SiO₂, and no other material's, passivant's or step's energy was checked. This stack's HSE06 barrier for holes from 4H-SiC into amorphous SiO₂, at its (0001) face, is 0.64 eV (23%) under the median of 4 laboratories' measurements, which span 1.1 eV. This stack's HSE06 barrier for electrons from the valence edge of 4H-SiC into amorphous SiO₂, at its (0001) face, is 0.72 eV (12%) under one laboratory's measurement. In 162 cases drawn at random, a wider search from another seed found a top over 0.1 eV lower in r²SCAN for 11, by up to 1.05 eV (65% of its barrier). In 124 cases, VASP's r²SCAN barrier on the same structures differed by 0.01 eV on average (0.9%).", "notes": ["In r²SCAN another route's end, with the products placed otherwise, lies 0.56 eV under this one's, so the barrier from there is that much higher.", "In HSE06, HISS and r²SCAN the start has a hole in the stack's own bands, or on atoms further from the site. Its energy then may depend on this thin cell, so no barrier or reaction energy uses it."], "conventions": "The reaction energy is the end's less the start's. Each is this route's own local minimum, with the reactants or the products side by side, and their lowest form can lie well under it. Atoms keep their numbers in the clean stack, but for added ones and the site's own H, which follow those, and z runs across the layers. Each near atom is given in one periodic image, so a bond may cross the cell's edge. An IAO charge is an atom's charge in our DFT code's intrinsic atomic orbitals. This thin cell's gap is wider than the bulk's, so it can hold a carrier on atoms that it would leave in a thick layer.", "bonds_in_HSE06": {"broken": ["C2–H283"], "formed": ["O266–H283"]}, "reverse_barrier_eV": {"HSE06": 0.57, "HISS": 0.81, "r²SCAN": 0.32}, "eV over the neutral passivated site alone and a hole at the valence edge of 4H-SiC": {"top": {"HSE06": 2.25, "HISS": 2.23, "r²SCAN": 2.38}, "end": {"HSE06": 1.68, "HISS": 1.43, "r²SCAN": 2.06}}, "paths": {"HSE06": {"distance_along_it_angstrom": [0.0, 0.59, 1.28, 1.79, 2.24, 2.73, 3.29], "uncorrected_energy_eV": [0.0, 0.26, 2.12, 1.78, 1.65, 1.55, 1.5], "lengths_angstrom": {"C2–H283": [1.1, 1.1, 1.5, 2.06, 2.42, 2.87, 3.39], "O266–H283": [2.52, 2.06, 1.23, 1.0, 0.98, 0.97, 0.97]}}, "r²SCAN": {"distance_along_it_angstrom": [0.0, 0.39, 0.91, 1.4, 1.92, 2.54, 3.07], "uncorrected_energy_eV": [0.0, 0.09, 0.86, 2.28, 2.04, 1.91, 1.86], "lengths_angstrom": {"C2–H283": [1.1, 1.1, 1.19, 1.71, 2.26, 2.82, 3.31], "O266–H283": [2.51, 2.23, 1.7, 1.12, 0.99, 0.97, 0.97]}}}, "hydrogen's_vibrations_in_r²SCAN": {"moving_atoms_with_all_others_held": ["H283"], "harmonic_modes_per_cm": {"start": [926, 955, 2910], "top": ["1078i", 1140, 1397], "end": [289, 1050, 3559]}, "zero_point_energy_to_add_eV": {"barrier": {"H": -0.14, "D": -0.099}, "reverse_barrier": {"H": -0.146, "D": -0.104}, "reaction_energy": {"H": 0.007, "D": 0.005}}}, "rates": {"about": "Estimates as (kT/h) exp(−barrier/kT), with any zero-point term above, and with no entropy or tunnelling. They are for atoms that already lie as at that end, so the supply of a reactant isn't in them. A barrier under 0.15 eV has none, nor has a path with no top between its ends, or an end that is held or that lies over a dip. The isotope ratio is from the harmonic partition functions of the modes above. An error of 0.1 eV is a factor of 18 at 125 °C, and of 6 at 400 °C.", "reverse at 125 °C": {"log10_per_second": {"HSE06": 7.6, "HISS": 4.5, "r²SCAN": 10.7}, "spread_in_decades": 6.2, "rate_over_that_with_D_for_every_moving_H": 4.3}, "reverse at 400 °C": {"log10_per_second": {"HSE06": 10.0, "HISS": 8.2, "r²SCAN": 11.8}, "spread_in_decades": 3.6, "rate_over_that_with_D_for_every_moving_H": 2.6}}, "electrons_in_HSE06": {"gap of 4H-SiC, eV": 3.13, "start": {"iao_charges": {"H283": 0.22, "C2": -0.99, "O266": -0.91}, "hirshfeld_spins": {"C14": 0.02, "C3": 0.02, "C133": 0.02, "C92": 0.01}}, "top": {"iao_charges": {"H283": 0.32, "C2": -0.85, "O266": -0.78}, "hirshfeld_spins": {"C2": 0.43}, "localised orbitals over the valence edge of 4H-SiC": [{"eV": 0.11, "spin": "down", "filling": 0.0, "largest_shares": {"C2": 0.37, "H283": 0.11, "C34": 0.07}}]}, "end": {"iao_charges": {"H283": 0.46, "C2": -0.83, "O266": -0.75}, "hirshfeld_spins": {"C2": 0.6}, "localised orbitals over the valence edge of 4H-SiC": [{"eV": 1.62, "spin": "down", "filling": 0.0, "largest_shares": {"C2": 0.56}}]}}, "ends_in_HSE06": {"start": [{"atom": "H283", "bonds_angstrom": {"C2": 1.097}}, {"atom": "C2", "bonds_angstrom": {"H283": 1.097, "Si17": 1.862, "Si19": 1.875, "Si16": 1.877}, "bond_angles_degrees": [106.1, 108.5, 108.6, 108.7, 112.2, 112.4]}, {"atom": "O266", "bonds_angstrom": {"Si206": 1.611, "Si213": 1.624}, "bond_angles_degrees": [129.2]}], "end": [{"atom": "H283", "bonds_angstrom": {"O266": 0.969}}, {"atom": "C2", "bonds_angstrom": {"Si17": 1.846, "Si19": 1.848, "Si16": 1.85}, "bond_angles_degrees": [111.8, 115.3, 117.2]}, {"atom": "O266", "bonds_angstrom": {"H283": 0.969, "Si206": 1.73, "Si213": 1.775}, "bond_angles_degrees": [116.4, 117.0, 126.4]}]}, "near_atoms_in_HSE06_angstrom": {"start": {"H283": [-0.8, 0.6, 0.13], "O266": [0.83, -0.82, -1.15], "C2": [-0.72, 0.59, 1.23], "Si206": [0.13, -2.18, -0.62], "Si19": [1.02, 1.11, 1.7], "Si213": [2.29, -0.21, -0.78], "Si16": [-1.14, -1.13, 1.85], "C5": [2.33, -0.16, 1.11], "C11": [0.14, -2.32, 1.23], "O251": [-1.37, -2.25, -1.18], "O255": [2.33, 1.29, -1.29], "Si17": [-2.0, 1.79, 1.85], "O246": [-3.13, -0.38, -1.19], "C1": [-2.85, -1.68, 1.23], "O237": [1.02, -3.38, -1.18], "O263": [3.43, -0.85, -1.69], "O256": [-1.89, 3.26, -0.22], "O260": [-1.38, 1.81, -3.05], "C34": [1.02, 1.11, 3.63], "C3": [-1.64, 3.51, 1.18], "C13": [-3.69, 1.26, 1.26], "C31": [-1.13, -1.12, 3.73], "C32": [-1.98, 1.82, 3.73]}, "top, those over 0.1 Å from the start": {"H283": [0.0, 0.0, 0.0], "O266": [0.63, -0.62, -0.86], "O237": [1.07, -3.27, -1.17], "O263": [3.22, -0.98, -1.68]}, "end, those over 0.1 Å from the start": {"H283": [0.26, -0.27, -1.76], "C2": [-0.7, 0.58, 1.38], "Si206": [0.07, -2.26, -0.56], "Si213": [2.39, -0.17, -0.73], "O255": [2.23, 1.28, -1.33]}}, "run_times": ["r²SCAN relaxation in our DFT code (282 atoms): 48 s on 16 vCPUs (AMD EPYC).", "r²SCAN single point with a search for lower states in our DFT code, 4 runs (282 atoms): 100 to 356 s each on 16 vCPUs (AMD EPYC, Intel Xeon).", "sketches of the reaction's routes from a model of springs: 5 s on 2 vCPUs (AMD EPYC).", "searches for saddles and their ends with a learned potential, and not DFT (282 atoms): 27 s on one shared H100.", "r²SCAN single point in our DFT code, 4 runs (282 atoms): 107 to 248 s each on 16 vCPUs (AMD EPYC, Intel Xeon).", "r²SCAN relaxation of a reaction's end in our DFT code, 6 runs (282 atoms): 127 to 393 s each on 16 vCPUs (AMD EPYC, Intel Xeon).", "r²SCAN elastic band in our DFT code (282 atoms): 6,153 s on 16 vCPUs (Intel Xeon).", "HSE06 relaxation in our DFT code (282 atoms): 221 s on 16 vCPUs (AMD EPYC).", "HSE06 single point with a search for lower states in our DFT code (282 atoms): 29 s on one H200.", "HSE06 relaxation of a reaction's end in our DFT code, 2 runs (282 atoms): 595 to 1,040 s each on 16 vCPUs (AMD EPYC, Intel Xeon).", "HSE06 elastic band in our DFT code (282 atoms): 4,525 s on 32 vCPUs (AMD EPYC).", "HSE06 single point with a search for lower states in our DFT code, 3 runs (282 atoms): 456 to 653 s each on 32 vCPUs (AMD EPYC).", "HISS single point with a search for lower states in our DFT code, 3 runs (282 atoms): 587 to 815 s each on 32 vCPUs (AMD EPYC, Intel Xeon).", "HISS single point with a search for lower states in our DFT code (282 atoms): 53 s on one H200.", "r²SCAN displacements of hydrogen in our DFT code, 3 runs (282 atoms): 322 to 538 s each on 16 vCPUs (AMD EPYC, Intel Xeon, Intel Xeon Platinum 8488C)."]}